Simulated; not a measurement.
{"formula": "NaBiMgBr6", "space_group": "P-31c", "property": "Bader charges", "method": {"name": "r²SCAN+rVV10, with Bader's analysis of the density", "program": "our DFT code", "known_error": "In our tests on over 100 crystals, our DFT code's and VASP's mean charges of an element differed by 0.01 e in the median, and by about 0.3 e at most, in perchlorates, where our DFT code's match a calculation with all the electrons."}, "notes": ["A Bader charge is not an oxidation state: in a salt it's usually smaller, and in an alloy it also counts how the atoms share the space.", "Our own script averages the atoms' charges, and gives any maximum of the density on a bond between two like atoms of a non-metal or metalloid to those atoms.", "The values leave out spin–orbit coupling.", "The remaining notes are on the crystal's structure and ground state.", "Without spin–orbit coupling, the gap in r²SCAN+rVV10 of a compound of Pb, Bi or Po can be far wider than the real one, as it is in PbTe and Bi₂Te₃.", "With spin–orbit coupling a gap in r²SCAN+rVV10 is usually too narrow, so it needn't be nearer the real one than the gap without."], "values": {"mean_charges_e": {"Na": 0.88, "Bi": 1.54, "Mg": 1.72, "Br": -0.69}, "mean_basin_volumes_Å3": {"Na": 9.9, "Bi": 21.9, "Mg": 5.9, "Br": 39.1}}, "structure": {"cell": {"a": 7.017, "c": 12.821}, "sites": [["Na", "2b", 0, 0, 0], ["Bi", "2c", "1/3", "2/3", 0.25], ["Mg", "2d", "2/3", "1/3", 0.25], ["Br", "12i", 0.0212, 0.3618, 0.6274]], "relaxed_in": "r²SCAN+rVV10", "starting_structure": "a calculated one from the Alexandria database"}, "ground_state": {"method": "r²SCAN+rVV10", "program": "our DFT code", "energy_above_hull_meV_per_atom": 12, "magnetic_order": "none"}, "run_times": {"this_property": ["Our DFT code, r²SCAN+rVV10 single point with Bader charges (18 atoms, 75 k-points): 63 s on 4 vCPUs (Intel Xeon)."]}}